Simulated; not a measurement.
{"material": "amorphous SiO₂/largely crystalline HfO₂ with an oxide layer of 75% Sn and 25% Y", "family": "dipole layers between amorphous silica and largely crystalline hafnia", "design": {"dopant": "Sn", "codopant": "Y", "share": 25}, "added_cations_1e14_per_cm2": {"Sn": 5.44, "Y": 1.81}, "method": "Learned potentials made this structure. NEP89 quenched the two films, and PET-MAD relaxed them, and then, with every mass set to 25 u, melted the middle of the stack at 5000 K, held it at 3200 K for 4.5 ps, cooled it to 1400 K in 9 ps and then to 100 K, and relaxed it. r²SCAN at 500 eV (PAW, Γ point, dipole correction) then relaxed it for up to 12 steps, towards 0.12 eV/Å. Atoms tagged 0 stayed where the potentials put them, and those tagged 2 moved as one body. The undoped stacks' and crystalline oxides' values were calculated beforehand in the DFT code, with the same PAW files. A threshold shift is the vacuum step of a blank, which is the same stack with a layer of HfO₂, less this stack's.", "check_against_measurements": "This method missed its check: for six elements, differences between mean shifts were 0.32 V off, where 0.25 was allowed and predicting no change gives 0.44. That supports a large change's direction, and not its size. The other quantities are unchecked. No measured shift was compared for Sn. Measured with Y alone, in other stacks: −0.14 V for 0.1 nm of its oxide, and −0.22 V for 0.7 nm (Zheng et al., IEEE Transactions on Electron Devices, 2022).", "limits": "There is no silicon channel, gate metal or fixed charge, and the layer was put at the interface by hand. The potentials have no explicit long-range electrostatics. PET-MAD's energies favour large dipoles more than r²SCAN's do, so it probably exaggerates differences between layers. The slab's free faces can set its gap. The melt's height is fixed by an assumed volume for each oxide, which the added thickness mostly repeats.", "note": "This is one small glass. Its step scatters from glass to glass by 0.6 to 1.2 V, depending on the layer, so only the mean of many is a prediction. A state's shares are as the DFT code divides it among the atoms, and another division would give other shares.", "zero_of_the_shifts": "The blank only adds HfO₂ to HfO₂, which should shift nothing, yet its vacuum step lies 0.26 ± 0.05 V from that of the stack with no layer, for an unknown cause. So the zero of these shifts is unsure by about that much, and those from the blank were mostly more negative than the measured ones. This layer's mean shift is negative from the blank and positive from the stack with no layer, so the calculation doesn't show which way it moves a threshold.", "threshold_shift_of_all_cells_V": {"mean": -0.056, "standard_error": 0.067, "cells": 123, "mean_from_the_stack_with_no_layer": 0.187}, "r2SCAN": {"vacuum_step_hafnia_less_silica_eV": -0.122, "slab_gap_eV": 1.275, "highest_filled_state_shares": {"O": 0.96, "Si": 0.0, "Hf": 0.04, "Sn": 0.0, "Y": 0.0}, "lowest_empty_state_shares": {"O": 0.59, "Si": 0.03, "Hf": 0.03, "Sn": 0.34, "Y": 0.01}, "threshold_shift_V": -1.538, "largest_force_left_eV_per_angstrom": 0.449, "dopants": {"Sn": {"effective_coordination_number": 5.22, "oxygen_bond_angstrom": 2.057, "share_of_its_oxygens_on_Si": 0.29, "share_of_its_oxygens_on_Hf": 0.75}, "Y": {"effective_coordination_number": 5.04, "oxygen_bond_angstrom": 2.244, "share_of_its_oxygens_on_Si": 0.18, "share_of_its_oxygens_on_Hf": 0.82}}, "Si_O_Si_bridges": 43, "oxygens_on_one_Si": 10, "O_O_bonds": 0}, "structure_from_the_learned_potentials": {"cell_angstrom": [10.5, 10.5, 29.0], "elements": "O O O O O O Si O O O O Si O Si O O O O O O Si Si O O O Si O O Si Si O O Si O O O Si Si O O O Si O Si O Si O O O O O Si Si Si O O Si Si O Si O Si O Si O O O Si O O O Si O Hf Hf O O Hf O Hf Hf O O Hf O O Hf O O O O O Hf Hf Hf O O O O O O Hf O Hf O O O Hf O Hf O Hf Hf Hf O O Hf O O O O O O Hf O O O O O O O O Hf O O O Hf Hf O O Hf Hf O O Sn O Sn O Y Sn O Y O O O Sn O O O O O O O O Sn O Sn", "tags": "01110010100100101010101110010100001011001011010001100111001001001101110112221122112222222111111122212222122211122111112121111222112112212122211111111111111111111111111", "positions_angstrom": [[5.513, 0.102, 5.388], [9.484, 0.659, 9.623], [10.412, 8.516, 14.278], [6.574, 6.868, 9.956], [1.048, 9.253, 6.152], [4.401, 6.578, 8.276], [4.352, 3.402, 9.487], [0.268, 1.223, 5.347], [9.695, 3.752, 13.001], [9.171, 1.807, 7.333], [7.974, 6.078, 5.219], [3.088, 1.21, 10.977], [6.774, 4.021, 6.197], [9.333, 6.546, 7.961], [8.194, 2.193, 11.228], [2.059, 8.61, 8.465], [8.351, 10.128, 11.942], [5.366, 3.629, 8.279], [9.21, 6.602, 9.556], [2.837, 3.448, 8.839], [5.32, 7.561, 9.203], [8.251, 4.642, 5.998], [4.771, 4.633, 10.452], [8.075, 4.834, 11.076], [3.21, 5.774, 12.088], [6.03, 10.327, 8.402], [4.247, 4.987, 6.234], [6.772, 0.252, 9.828], [10.263, 1.562, 8.486], [2.684, 8.735, 9.944], [8.074, 7.434, 7.406], [4.642, 2.486, 5.98], [9.298, 1.867, 5.713], [9.106, 3.44, 5.276], [7.773, 7.014, 14.673], [2.879, 0.58, 5.887], [5.802, 3.072, 13.769], [1.791, 6.172, 11.445], [4.71, 0.629, 7.862], [7.489, 8.835, 5.292], [3.498, 0.766, 12.45], [4.408, 0.924, 6.272], [1.832, 7.658, 10.793], [9.976, 4.074, 14.575], [7.22, 0.104, 7.349], [4.657, 5.058, 12.019], [5.75, 8.758, 8.165], [9.016, 5.047, 7.387], [2.831, 7.26, 6.331], [1.901, 2.342, 11.0], [2.581, 10.315, 10.291], [1.318, 0.357, 6.268], [1.547, 7.996, 7.058], [1.554, 3.473, 9.859], [0.83, 6.294, 12.712], [1.33, 4.973, 10.438], [7.268, 7.373, 5.972], [4.265, 6.544, 6.654], [7.056, 1.509, 16.639], [5.257, 3.793, 6.666], [1.049, 0.831, 7.804], [8.322, 3.573, 12.071], [5.643, 7.14, 6.012], [7.098, 10.354, 5.737], [5.766, 1.476, 13.921], [4.252, 8.297, 10.197], [0.276, 7.023, 7.34], [8.199, 0.625, 10.684], [1.677, 7.885, 16.346], [0.224, 2.989, 9.102], [8.124, 0.929, 5.075], [8.012, 6.422, 10.675], [4.026, 4.566, 17.632], [0.255, 1.844, 23.494], [0.255, 7.099, 23.492], [5.508, 2.997, 23.916], [9.849, 1.172, 16.263], [8.705, 6.137, 16.28], [9.009, 8.249, 23.917], [9.006, 9.684, 22.389], [0.118, 5.38, 19.592], [9.057, 9.937, 20.254], [2.0, 8.246, 23.919], [7.255, 7.1, 23.498], [7.255, 0.595, 21.908], [3.754, 0.595, 21.906], [2.005, 4.433, 22.396], [5.506, 8.248, 23.925], [9.006, 5.806, 23.866], [5.658, 4.667, 20.242], [6.986, 3.422, 18.229], [3.255, 8.869, 14.233], [10.264, 9.633, 16.092], [4.631, 10.274, 13.682], [8.688, 8.54, 18.856], [9.184, 4.92, 17.942], [7.259, 3.321, 22.101], [3.755, 5.846, 21.911], [0.258, 5.838, 21.913], [6.287, 9.15, 13.991], [0.257, 3.312, 22.104], [3.755, 7.097, 23.497], [5.502, 0.557, 23.863], [2.004, 9.682, 22.387], [6.883, 5.857, 16.974], [0.255, 8.562, 22.094], [2.008, 5.804, 23.867], [5.507, 4.437, 22.392], [5.22, 9.668, 20.162], [3.828, 4.382, 19.61], [1.933, 9.997, 20.324], [5.505, 9.685, 22.393], [9.009, 4.435, 22.395], [7.351, 5.187, 19.196], [7.004, 7.27, 19.272], [9.832, 7.158, 19.578], [2.926, 6.245, 17.249], [10.318, 9.809, 18.144], [2.003, 2.994, 23.924], [10.347, 5.638, 14.988], [3.756, 3.32, 22.106], [4.549, 7.653, 16.577], [3.799, 9.668, 18.118], [3.626, 0.468, 19.732], [5.445, 3.898, 15.138], [9.004, 0.554, 23.861], [3.756, 8.568, 22.108], [0.255, 0.588, 21.909], [2.83, 5.78, 15.152], [8.918, 4.512, 20.308], [7.254, 5.847, 21.913], [3.885, 6.754, 18.992], [8.608, 2.732, 17.263], [9.006, 2.996, 23.921], [5.503, 5.806, 23.865], [1.93, 4.467, 20.28], [7.256, 1.851, 23.49], [1.23, 1.836, 16.869], [7.254, 8.568, 22.106], [2.004, 0.552, 23.86], [3.754, 1.847, 23.492], [0.246, 0.529, 19.696], [1.965, 1.274, 18.635], [1.299, 5.532, 17.963], [1.313, 7.068, 14.452], [4.357, 1.953, 10.247], [2.671, 3.651, 14.433], [4.735, 0.086, 15.746], [5.717, 6.299, 15.027], [6.769, 10.206, 15.891], [9.257, 7.936, 16.922], [5.12, 2.681, 17.054], [4.66, 3.548, 12.694], [5.63, 5.988, 12.856], [0.683, 3.204, 15.231], [3.224, 9.26, 16.237], [4.27, 2.373, 19.222], [8.508, 9.89, 15.001], [3.012, 2.516, 16.166], [8.354, 7.338, 11.918], [1.655, 0.048, 16.029], [7.214, 3.577, 13.23], [6.857, 9.248, 17.64], [10.111, 2.208, 18.557], [8.313, 8.613, 13.388], [8.684, 3.899, 15.56], [5.28, 8.244, 18.674]]}, "structure_after_r2SCAN": {"cell_angstrom": [10.5, 10.5, 29.0], "elements": "O O O O O O Si O O O O Si O Si O O O O O O Si Si O O O Si O O Si Si O O Si O O O Si Si O O O Si O Si O Si O O O O O Si Si Si O O Si Si O Si O Si O Si O O O Si O O O Si O Hf Hf O O Hf O Hf Hf O O Hf O O Hf O O O O O Hf Hf Hf O O O O O O Hf O Hf O O O Hf O Hf O Hf Hf Hf O O Hf O O O O O O Hf O O O O O O O O Hf O O O Hf Hf O O Hf Hf O O Sn O Sn O Y Sn O Y O O O Sn O O O O O O O O Sn O Sn", "tags": "01110010100100101010101110010100001011001011010001100111001001001101110112221122112222222111111122212222122211122111112121111222112112212122211111111111111111111111111", "positions_angstrom": [[5.513, 0.102, 5.388], [9.466, 0.703, 9.646], [10.12, 8.661, 14.101], [6.476, 6.892, 9.968], [1.048, 9.253, 6.152], [4.401, 6.578, 8.276], [4.343, 3.334, 9.479], [0.268, 1.223, 5.347], [9.406, 3.839, 12.913], [9.171, 1.807, 7.333], [7.974, 6.078, 5.219], [2.937, 1.258, 10.963], [6.774, 4.021, 6.197], [9.333, 6.546, 7.961], [8.038, 2.221, 11.182], [2.059, 8.61, 8.465], [8.251, 10.166, 11.903], [5.366, 3.629, 8.279], [9.162, 6.567, 9.555], [2.837, 3.448, 8.839], [5.258, 7.601, 9.2], [8.251, 4.642, 5.998], [4.74, 4.445, 10.595], [7.824, 4.855, 11.031], [3.038, 5.81, 11.956], [6.03, 10.327, 8.402], [4.247, 4.987, 6.234], [6.725, 0.266, 9.821], [10.263, 1.562, 8.486], [2.616, 8.795, 9.94], [8.074, 7.434, 7.406], [4.642, 2.486, 5.98], [9.298, 1.867, 5.713], [9.106, 3.44, 5.276], [7.65, 7.071, 14.495], [2.879, 0.58, 5.887], [5.48, 2.936, 13.754], [1.626, 6.238, 11.317], [4.71, 0.629, 7.862], [7.489, 8.835, 5.292], [3.221, 0.817, 12.47], [4.408, 0.924, 6.272], [1.721, 7.771, 10.813], [9.932, 4.217, 14.399], [7.22, 0.104, 7.349], [4.402, 5.015, 12.052], [5.75, 8.758, 8.165], [9.016, 5.047, 7.387], [2.831, 7.26, 6.331], [1.819, 2.454, 10.979], [2.463, 10.366, 10.269], [1.318, 0.357, 6.268], [1.547, 7.996, 7.058], [1.508, 3.538, 9.786], [0.652, 6.273, 12.582], [1.236, 5.068, 10.259], [7.268, 7.373, 5.972], [4.265, 6.544, 6.654], [6.695, 1.638, 16.54], [5.257, 3.793, 6.666], [1.049, 0.831, 7.804], [8.044, 3.599, 12.018], [5.643, 7.14, 6.012], [7.098, 10.354, 5.737], [5.535, 1.336, 13.769], [4.183, 8.352, 10.198], [0.276, 7.023, 7.34], [8.138, 0.664, 10.648], [1.331, 7.904, 16.174], [0.205, 3.019, 9.029], [8.124, 0.929, 5.075], [7.918, 6.431, 10.628], [3.441, 4.563, 17.468], [-0.245, 1.781, 23.341], [-0.244, 7.036, 23.339], [5.008, 2.934, 23.762], [9.582, 1.341, 16.07], [8.483, 6.16, 16.15], [8.509, 8.185, 23.764], [8.506, 9.621, 22.235], [-0.344, 5.402, 19.511], [8.595, 9.919, 20.079], [1.5, 8.183, 23.765], [6.755, 7.037, 23.344], [6.755, 0.532, 21.754], [3.255, 0.531, 21.752], [1.506, 4.37, 22.242], [5.006, 8.185, 23.771], [8.506, 5.743, 23.712], [5.192, 4.69, 20.071], [6.634, 3.582, 18.16], [2.845, 8.737, 14.074], [9.853, 9.736, 15.951], [4.315, 10.116, 13.534], [8.202, 8.59, 18.652], [8.816, 4.918, 17.814], [6.759, 3.258, 21.947], [3.256, 5.783, 21.757], [-0.241, 5.774, 21.759], [5.944, 8.986, 13.834], [-0.243, 3.248, 21.95], [3.255, 7.034, 23.343], [5.003, 0.494, 23.709], [1.504, 9.619, 22.234], [6.589, 5.937, 16.648], [-0.245, 8.498, 21.941], [1.508, 5.741, 23.713], [5.007, 4.374, 22.238], [4.729, 9.704, 20.017], [3.313, 4.58, 19.539], [1.446, 10.007, 20.14], [5.005, 9.622, 22.24], [8.509, 4.372, 22.241], [6.944, 5.302, 19.273], [6.478, 7.337, 19.074], [9.093, 7.066, 19.452], [2.501, 6.337, 17.167], [9.83, 9.902, 17.967], [1.504, 2.93, 23.77], [10.208, 5.781, 14.867], [3.256, 3.257, 21.953], [4.144, 7.734, 16.522], [3.372, 9.781, 17.969], [3.136, 0.523, 19.645], [5.023, 3.699, 15.147], [8.504, 0.491, 23.708], [3.256, 8.505, 21.954], [-0.245, 0.524, 21.756], [2.667, 5.839, 14.991], [8.493, 4.428, 20.171], [6.754, 5.784, 21.76], [3.43, 6.76, 18.897], [8.288, 2.893, 17.204], [8.506, 2.933, 23.767], [5.004, 5.743, 23.712], [1.417, 4.405, 20.126], [6.756, 1.788, 23.337], [0.914, 1.851, 16.721], [6.755, 8.505, 21.953], [1.504, 0.489, 23.706], [3.254, 1.784, 23.338], [-0.24, 0.548, 19.596], [1.512, 1.303, 18.474], [0.846, 5.748, 17.898], [1.071, 7.279, 14.221], [4.278, 1.895, 10.266], [2.879, 3.862, 14.817], [4.359, 0.011, 15.522], [5.551, 6.716, 14.914], [6.407, 10.367, 15.748], [8.91, 7.997, 16.759], [4.85, 2.735, 17.291], [4.051, 3.562, 12.933], [5.38, 5.862, 12.932], [0.829, 3.421, 14.792], [2.829, 9.311, 16.122], [3.77, 2.456, 19.19], [8.121, 10.006, 14.864], [2.809, 2.347, 16.059], [8.295, 7.363, 11.841], [1.281, 0.07, 15.869], [6.791, 3.523, 13.067], [6.432, 9.322, 17.444], [9.671, 2.242, 18.475], [8.109, 8.666, 13.271], [8.712, 3.917, 15.442], [4.812, 8.326, 18.545]]}, "run_times": ["melt and quench of 2 cells with the learned potential PET-MAD, 64 runs (167 atoms): 2,192 to 5,399 s each on 4 vCPUs (AMD EPYC, Intel Xeon).", "r²SCAN relaxation, 127 runs (167 atoms): 117 to 1,279 s each on 16 vCPUs (AMD EPYC, Intel Xeon).", "HSE06 single point, 4 runs (167 atoms): 496 to 995 s each on 16 vCPUs (AMD EPYC, Intel Xeon)."]}